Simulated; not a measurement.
{"formula": "CuS", "space_group": "P6_3/mmc", "property": "relaxed structure and ground state", "method": {"name": "B3LYP", "program": "dft", "in_general": "The crystal is relaxed with density functional theory in a plane-wave PAW code, using B3LYP, a hybrid functional that was fitted to molecules, with a fifth of exact exchange, with spin. DFT starts from a learned potential's guess (PET-MAD or PET-OMat) where that lies near the starting structure, and from the starting structure too where the guess goes far. A few collinear magnetic orders are tried wherever a moment survives, and the relaxation keeps the starting symmetry unless such an order lowers it. All this is at 0 K, for perfectly ordered crystals, without zero-point energy, spin–orbit coupling, a Hubbard U or long-range dispersion forces. Here r²SCAN relaxes each crystal first and searches its magnetic orders. B3LYP then relaxes it again on a coarser k-mesh, and its energy is corrected to the usual mesh by the change that r²SCAN shows between the two. In HSE06, where we tested it, that leaves an error of about 2 meV per atom in an insulator, and up to 20 in a metal. Where both functionals give a crystal no moments and a gap of over 0.15 eV, and r²SCAN shows that the coarser mesh displaces its structure, that is corrected in the same way."}, "notes": ["B3LYP began from r²SCAN's result, and ran on a coarser k-mesh. Its energy is corrected to the usual mesh by the change that r²SCAN shows between the two, which in a metal leaves it uncertain by 5 to 20 meV per atom."], "values": {"volume_Å3_per_atom": 18.17, "density_g_per_cm3": 4.37, "formation_energy_eV_per_atom": -0.28, "band_gap_eV": 0.0, "magnetic_order": "none"}, "structure": {"cell": {"a": 3.869, "c": 16.821}, "sites": [["Cu", "2c", "1/3", "2/3", 0.25], ["Cu", "4f", "1/3", "2/3", 0.6055], ["S", "2d", "1/3", "2/3", 0.75], ["S", "4e", 0, 0, 0.0621]], "relaxed_in": "B3LYP", "starting_structure": "a measured one from the Crystallography Open Database", "before_relaxation": {"space_group": "P6_3/mmc", "cell": {"a": 3.796, "c": 16.382}, "sites": [["Cu", "2c", "1/3", "2/3", 0.25], ["Cu", "4f", "1/3", "2/3", 0.6072], ["S", "2d", "1/3", "2/3", 0.75], ["S", "4e", 0, 0, 0.0637]]}}, "measured": ["Measured at an unlisted temperature: a = 3.796 Å and c = 16.382 Å (Ohmasa et al., Mineralogical Journal, 1977; COD 9009723). The relaxed volume is 6.7% larger. In the measured cell, the relaxed fractional coordinates put every atom within 0.03 Å of its measured place."], "notes_on_the_results": {"notes": ["Relaxed CuS: space group P6_3/mmc, 12 atoms in the primitive cell, 18.17 Å³ per atom, 4.37 g/cm³", "Neighbours: Cu1 has 3 S at 2.23 Å [CuS₃ trigonal plane]. Cu2 has 4 S (3 at 2.35 and 1 at 2.43 Å) [CuS₄ tetrahedron]. S1 has 5 Cu (3 at 2.23 and 2 at 2.43 Å). S2 has 1 S at 2.09 Å and 3 Cu at 2.35 Å. The shortest Cu–Cu distance is 3.30 Å.", "Formation energy: −0.280 eV per atom, from fcc Cu (space group Fm-3m) and orthorhombic S₈ (space group Fddd).", "Magnetism: no moments. No lower state with moments came from a search in r²SCAN, or from a start with high spins in B3LYP.", "r²SCAN had relaxed the crystal to 16.77 Å³ per atom.", "Band gap (B3LYP): none, so it is a metal."]}, "run_times": {"this_calculation": ["r²SCAN single point, 7 runs (12 atoms): from 4 s (98 k-points) to 29 s (72 k-points, spin-polarised) on 4 vCPUs (AMD EPYC), summing to 97 s.", "r²SCAN relaxation (12 atoms, 300 k-points, 5 steps): 13 s on 16 vCPUs (AMD EPYC).", "B3LYP single point, 4 runs (12 atoms, 98 k-points): from 46 s to 2.9 min (spin-polarised) on 16 vCPUs, summing to 7.4 min.", "PBEsol+U single point (12 atoms, 16 k-points, spin-polarised): 3 s on 4 vCPUs (AMD EPYC).", "B3LYP relaxation (12 atoms, 98 k-points, 8 steps): 5.0 min on 16 vCPUs (AMD EPYC).", "Together these used 3.5 vCPU-hours."]}}